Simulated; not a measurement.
{"formula": "HgSe", "space_group": "F-43m", "property": "the optical frequencies, with the atoms that move in each", "method": {"name": "lattice dynamics at Γ, starting from the crystal as relaxed in r²SCAN+rVV10", "program": "our DFT code", "run_in": "r²SCAN+rVV10", "as_run": ["Our DFT code calculated the vibrations at Γ from displacements in r²SCAN+rVV10, for the relaxed crystal."], "in_general": "The harmonic frequencies at the zone centre of the primitive cell are calculated in the ground state's own method and magnetic order, for a metal or an insulator. They leave out the longitudinal shift, anharmonicity and the rest of the zone, so they can't show that a crystal is stable. Against 15 or more crystals' measurements, r²SCAN's and HSE06's highest frequency was typically 2 or 3% off, more if soft. Our DFT code gives the force constants, or VASP the forces on displaced atoms, from which our own scripts take them. The scripts impose the crystal's symmetry and the acoustic sum rule, and find the modes."}, "notes": ["Our DFT code calculated the vibrations at Γ from displacements in r²SCAN+rVV10, for the relaxed crystal."], "structure": {"cell": {"a": 6.144}, "sites": [["Hg", "4a", 0, 0, 0], ["Se", "4c", 0.25, 0.25, 0.25]], "relaxed_in": "r²SCAN+rVV10", "starting_structure": "a measured one from the Crystallography Open Database"}, "values": {"lowest_optical_vibration_at_Γ_in_cm⁻¹": 121, "highest_vibration_at_Γ_without_the_longitudinal_shift_in_cm⁻¹": 121}, "notes_on_the_results": {"notes": ["Optical vibrations at Γ in cm⁻¹: 121 (×3). Its kinetic energy is 72% Se and 28% Hg.", "Each element's frequency in cm⁻¹, if one of its atoms moved in every primitive cell, all in step, with the other atoms held, as a root mean square over sites and directions: Hg 65 and Se 103. The root mean square of all the frequencies at Γ, with the three acoustic ones as zero, is 86 cm⁻¹."]}, "run_times": {"this_calculation": ["Our DFT code, r²SCAN+rVV10 finite-difference Γ-point phonons with their ground state (2 atoms, 15×15×15 k-mesh): 26 s on 16 vCPUs (Intel Xeon)."]}}